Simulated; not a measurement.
{"formula": "CaScZrPt2", "space_group": "I-4m2", "property": "relaxed structure and formation energy", "method": {"name": "r²SCAN", "program": "dft", "known_error": "On alloys and other crystals with few anions or none in our tests, it missed measured formation enthalpies by 0.05 eV per atom and volumes by 1.5% on average. Its competing phases and elements may have used any of our builds. Put on one zero, their energies agreed within 0.13 meV per atom in nine of ten, but about one magnetic run in fifty ended in another state."}, "notes": ["A learned potential took the relaxation's first steps, and DFT finished it. No distortion of lower symmetry was looked for, except any that an order of spins or orbitals brings, so the crystal may be unstable against one.", "The values with spin–orbit coupling rest on a further run, with no atom moved. All the others leave it out.", "The hull is built from a list of measured and predicted phases of these elements, in the same method. Most of those were relaxed by a learned potential and then loosely by DFT, which in a few left the potential's cell as it was.", "In our tests the cohesive energies of 22 transition metals missed by 0.4 eV per atom on average, and a compound carries its elements' errors in proportion.", "The states at the Fermi level are averaged over about 0.1 eV.", "Our list of phases has no other structure of this formula, so none was compared."], "values": {"formation_energy_eV_per_atom": -0.995, "energy_above_hull_meV_per_atom": 53, "cohesive_energy_eV_per_atom": 5.63, "band_gap_eV": 0.0, "states_at_fermi_level_per_eV_per_atom": 0.76, "unenhanced_sommerfeld_coefficient_mJ_per_K2_per_mol_of_atoms": 1.78, "density_g_per_cm3": 8.26, "volume_Å3_per_atom": 22.77, "magnetic_order": "none", "formation_energy_with_spin_orbit_eV_per_atom": -0.991, "band_gap_with_spin_orbit_eV": 0.0, "states_at_fermi_level_with_spin_orbit_per_eV_per_atom": 0.75, "dimensions_of_bonding": 3, "is_polar": false, "nearest_neighbours_Å": {"Pt–Pt": 2.6, "Sc–Pt": 2.7, "Zr–Pt": 2.7, "Ca–Pt": 3.47}, "neighbours": {"Ca": "8 Pt at 3.47 Å, 4 Sc at 3.57 Å and 4 Zr at 3.57 Å", "Sc": "4 Pt at 2.70 Å, 4 Zr at 3.22 Å and 4 Ca at 3.57 Å [distorted cuboctahedron]", "Zr": "4 Pt at 2.70 Å, 4 Sc at 3.22 Å and 4 Ca at 3.57 Å [distorted cuboctahedron]", "Pt": "1 Pt at 2.60 Å, 2 Sc at 2.70 Å, 2 Zr at 2.70 Å and 4 Ca at 3.47 Å"}, "lowest_mixture_of_other_formulas": [{"formula": "Ca7Pt3", "space_group": "Pnma", "share_of_atoms": 0.286, "formation_energy_eV_per_atom": -0.769, "structure_is_by_analogy": true}, {"formula": "ScZrPt", "space_group": "Pnma", "share_of_atoms": 0.257, "formation_energy_eV_per_atom": -0.979, "structure_is_from": "our own calculations"}, {"formula": "ScPt", "space_group": "Cmcm", "share_of_atoms": 0.229, "formation_energy_eV_per_atom": -1.32, "structure_is_from": "OQMD"}, {"formula": "ZrPt", "space_group": "Cmcm", "share_of_atoms": 0.229, "formation_energy_eV_per_atom": -1.207, "structure_is_from": "the Materials Project"}], "energy_above_that_mixture_meV_per_atom": 53}, "structure": {"cell": {"a": 4.549, "c": 11}, "sites": [["Ca", "2a", 0, 0, 0], ["Sc", "2c", 0, 0.5, 0.25], ["Zr", "2d", 0, 0.5, 0.75], ["Pt", "4e", 0, 0, 0.3816]], "relaxed_in": "r²SCAN", "before_relaxation": {"source": "a calculated one from the Alexandria database", "space_group": "I-4m2", "cell": {"a": 4.561, "c": 11.107}, "sites": [["Ca", "2a", 0, 0, 0], ["Sc", "2c", 0, 0.5, 0.25], ["Zr", "2d", 0, 0.5, 0.75], ["Pt", "4e", 0, 0, 0.3811]]}}, "notes_on_the_results": {"notes": ["The formation energy is relative to fcc Ca, hcp Sc (ferromagnetic in r²SCAN, unlike the real metal; the moments lower that metal by about 40 meV per Sc atom), ω-Zr (lower in r²SCAN than its usual form) and fcc Pt.", "The ScPt in the mixture lies 15 meV per atom below a measured form, which is in space group Pm-3m (COD 1523662).", "No lower state came from starting with parallel or opposed spins."]}, "run_times": {"relaxation_and_ground_state": ["The learned potential PET-MAD, first guess at the structure, which DFT may not use (5 atoms): 11 s on 4 vCPUs (Intel Xeon).", "r²SCAN single point, 8 runs: from 7 s (5 atoms, 288 k-points, light settings) to 29 s (10 atoms, 144 k-points, spin-polarised, light settings) on 4 vCPUs (AMD EPYC), summing to 2.0 min.", "r²SCAN single point (10 atoms, 144 k-points, spin-polarised, light settings): 14 s on 16 vCPUs (AMD EPYC).", "r²SCAN relaxation (5 atoms, 400 k-points, 4 steps): 13 s on 4 vCPUs (AMD EPYC).", "r²SCAN single point with band energies (5 atoms, 400 k-points, bands at 184 k-points): 22 s on 4 vCPUs (AMD EPYC).", "r²SCAN single point with density of states (5 atoms, 243 k-points, 1,944-point k-mesh for the density of states): 20 s on 4 vCPUs (AMD EPYC).", "r²SCAN+SOC single point with density of states (5 atoms, 243 k-points, 1,944-point k-mesh for the density of states): 19 s on 16 vCPUs (AMD EPYC).", "Together these used 21 vCPU-minutes."]}}